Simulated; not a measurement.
{"material": "amorphous Al₁O₁.₀₉N₀.₂₇ on GaN", "family": "amorphous insulators on GaN and silicon carbide", "design": {"channel": "GaN", "host": "Al", "guest": null, "share": 0.5, "nitrogen": 0.2}, "what": "one cell of amorphous Al₁O₁.₀₉N₀.₂₇", "formula": "Al55N15O60", "method": "Quenched from the melt with the learned potential PET-MAD, which also gave the vibrations, and relaxed with its cell in r²SCAN (our DFT code). The gap with vibrations is from one snapshot, so its difference from the gap at rest is noisy. A gap is at Γ. It passes over one filled level for every 20 anions, and up to as many empty ones that are spread over fewer than ten atoms. Our DFT code is version 0.2.0, and VASP is version 6.6.1, in our patched build r10. PET-MAD gives forces in two ways, as the gradient of its energy and by a quicker direct prediction, which needn't agree with it. This cell was quenched with the gradient, and the glasses in the method's own check against measurements with the direct forces. The optical permittivity is from r²SCAN in VASP.", "check_against_measurements": {"summary": "Barriers for holes were compared with 18 photoemission values from three groups, mostly of simple oxides on GaN. A change of insulator within one group's values was 0.63 eV off, against 1.03 eV for predicting no change, but among the metal oxides alone it was hardly better than predicting no change. Barriers for electrons failed the same check (1.6 eV off, no better than no change), and oxynitrides, the interface's own dipole and the other properties are unchecked.", "properties": {"barrier for holes": {"bar": "missed, with an error in a change of 0.63 eV, where 0.5 was allowed and predicting no change gives 1.03", "least_change_taken_as_resolved": "0.65 eV"}}, "failed": {"barrier for electrons": "an error in a change of 1.63 eV, against a bar of 0.50 and 1.60 for predicting no change"}}, "known_limit": "Against 12 measured cases on GaN and SiC, ten of this method's conduction edges were within about 0.8 eV, as often high as low. MgO's was about 3 eV too low, and that of an oxide of Al and Ti 1.5 eV too high. So a change in the barrier for electrons between insulators was no better than predicting none.", "caveats": ["By our own rule, a cell is partly crystallised if its cations' strongest Bragg peak is over half a perfect crystal's. Glassy ones have 0.15 to 0.4 of it, and some lie between.", "The hybrid's gaps of these glasses can miss those of real films by about 2 eV either way. Silica's is 9.9 eV against a measured 8.9 (Afanas'ev and Stesmans, 2000), and MgO's barriers on GaN are 2.3 eV for holes and 0.1 for electrons, against a measured 1.2 and 2.8 (Supardan and colleagues, 2019)."], "quench_ps": 13.8, "partly_crystallised": false, "density_g_cm3": 2.92, "optical_permittivity_zz": 2.96, "gap_ev": {"r2scan": 3.591, "hse06": 4.457, "dielectric_dependent_pbe0": 5.964, "dielectric_dependent_pbe0_with_vibrations": 5.926}, "cations": {"Al": {"anions_around": 4.2, "median_bond_angstrom": 1.813}}, "largest_force_left_ev_angstrom": 0.033, "structure_from_learned_potential": {"lattice_angstrom": [[11.488, 0.0, 0.0], [0.0, 11.488, 0.0], [0.0, 0.0, 11.488]], "sites_fractional": [["Al", 0.5434, 0.7928, 0.1066], ["Al", 0.3723, 0.6148, 0.0292], ["Al", 0.3586, 0.2548, 0.5762], ["O", 0.1257, 0.8652, 0.142], ["O", 0.419, 0.1705, 0.1527], ["Al", 0.5306, 0.0212, 0.9111], ["Al", 0.6929, 0.8399, 0.7824], ["O", 0.4046, 0.3953, 0.5213], ["Al", 0.0126, 0.7738, 0.093], ["Al", 0.5317, 0.3735, 0.4013], ["O", 0.9682, 0.4799, 0.9726], ["Al", 0.5544, 0.2339, 0.0953], ["O", 0.8296, 0.0564, 0.7125], ["O", 0.2801, 0.0231, 0.3012], ["Al", 0.867, 0.4323, 0.2099], ["O", 0.6633, 0.8876, 0.1342], ["Al", 0.6235, 0.5013, 0.0802], ["O", 0.5363, 0.4842, 0.7045], ["N", 0.4273, 0.6313, 0.8809], ["O", 0.9432, 0.9283, 0.5217], ["O", 0.0646, 0.6348, 0.1397], ["N", 0.8453, 0.5649, 0.7907], ["Al", 0.3708, 0.2077, 0.8004], ["Al", 0.4337, 0.8021, 0.5923], ["Al", 0.2355, 0.3797, 0.9817], ["N", 0.0247, 0.729, 0.9383], ["O", 0.1577, 0.9658, 0.7455], ["Al", 0.6751, 0.0812, 0.689], ["O", 0.3764, 0.8889, 0.4745], ["Al", 0.8474, 0.7177, 0.3229], ["N", 0.2443, 0.3447, 0.1309], ["O", 0.6902, 0.2287, 0.7286], ["Al", 0.1047, 0.6321, 0.2848], ["O", 0.8755, 0.8064, 0.1414], ["O", 0.2347, 0.8467, 0.9058], ["O", 0.3747, 0.5551, 0.1705], ["Al", 0.3002, 0.9482, 0.8044], ["O", 0.3731, 0.6582, 0.5642], ["N", 0.0374, 0.0007, 0.3319], ["O", 0.7564, 0.6497, 0.4514], ["O", 0.0888, 0.4761, 0.3118], ["O", 0.9851, 0.3358, 0.1495], ["Al", 0.4099, 0.5129, 0.6165], ["Al", 0.0514, 0.8642, 0.4309], ["O", 0.6032, 0.483, 0.3185], ["O", 0.6205, 0.9752, 0.7909], ["Al", 0.3829, 0.4033, 0.1818], ["Al", 0.2848, 0.6006, 0.828], ["Al", 0.8099, 0.4617, 0.9242], ["Al", 0.3602, 0.6908, 0.2392], ["Al", 0.7389, 0.5016, 0.3937], ["Al", 0.8931, 0.3053, 0.4896], ["Al", 0.4971, 0.8624, 0.3838], ["O", 0.1649, 0.8224, 0.5199], ["O", 0.0015, 0.7322, 0.3541], ["Al", 0.753, 0.1679, 0.002], ["O", 0.2896, 0.495, 0.7141], ["Al", 0.2379, 0.6954, 0.484], ["O", 0.0572, 0.4389, 0.7121], ["O", 0.1711, 0.6783, 0.7515], ["Al", 0.0759, 0.5851, 0.9933], ["O", 0.0185, 0.1821, 0.7293], ["O", 0.1511, 0.5664, 0.5239], ["Al", 0.8901, 0.9232, 0.66], ["Al", 0.058, 0.4597, 0.4605], ["O", 0.4867, 0.7781, 0.2591], ["O", 0.2345, 0.0352, 0.0798], ["N", 0.8481, 0.2801, 0.9126], ["Al", 0.4703, 0.7795, 0.845], ["Al", 0.5709, 0.5734, 0.8242], ["O", 0.8429, 0.5708, 0.2741], ["Al", 0.8566, 0.2136, 0.755], ["Al", 0.7171, 0.7873, 0.502], ["N", 0.8209, 0.3533, 0.3477], ["O", 0.4703, 0.2518, 0.6898], ["N", 0.3757, 0.0662, 0.8811], ["O", 0.9138, 0.1508, 0.4629], ["O", 0.9657, 0.8202, 0.7441], ["Al", 0.1059, 0.8114, 0.8145], ["O", 0.7045, 0.2362, 0.1427], ["Al", 0.1497, 0.0018, 0.2202], ["O", 0.1596, 0.0757, 0.5222], ["Al", 0.8823, 0.0103, 0.394], ["Al", 0.1129, 0.3007, 0.7578], ["N", 0.5956, 0.1466, 0.9718], ["Al", 0.3331, 0.1881, 0.2987], ["Al", 0.901, 0.4736, 0.6735], ["O", 0.7734, 0.4603, 0.088], ["O", 0.8622, 0.3257, 0.6442], ["Al", 0.1227, 0.3441, 0.227], ["O", 0.9208, 0.4908, 0.5197], ["O", 0.5584, 0.9909, 0.3342], ["Al", 0.9802, 0.3274, 0.9913], ["Al", 0.2883, 0.0144, 0.4553], ["O", 0.3451, 0.761, 0.0942], ["Al", 0.6011, 0.3384, 0.6618], ["N", 0.2286, 0.5404, 0.9631], ["Al", 0.0684, 0.1534, 0.4184], ["O", 0.5604, 0.6442, 0.0765], ["O", 0.4011, 0.3337, 0.3134], ["O", 0.7591, 0.8392, 0.6441], ["O", 0.6215, 0.0614, 0.5535], ["Al", 0.7934, 0.8915, 0.0418], ["O", 0.6513, 0.4913, 0.9208], ["O", 0.166, 0.2155, 0.3063], ["Al", 0.6959, 0.9531, 0.2711], ["O", 0.3447, 0.2818, 0.9322], ["O", 0.6397, 0.3893, 0.5223], ["O", 0.1142, 0.3086, 0.9135], ["O", 0.8255, 0.0348, 0.0165], ["N", 0.2428, 0.6858, 0.3314], ["Al", 0.736, 0.2284, 0.2924], ["O", 0.5087, 0.8691, 0.9683], ["O", 0.564, 0.7951, 0.5067], ["N", 0.401, 0.8569, 0.7302], ["Al", 0.5426, 0.1094, 0.4377], ["O", 0.0549, 0.3087, 0.4791], ["O", 0.7789, 0.0793, 0.2952], ["Al", 0.1371, 0.0985, 0.6721], ["O", 0.5164, 0.3871, 0.099], ["Al", 0.3317, 0.146, 0.0248], ["O", 0.7854, 0.8111, 0.9023], ["N", 0.2442, 0.2241, 0.6962], ["Al", 0.2486, 0.8785, 0.0516], ["O", 0.5977, 0.2299, 0.3612], ["N", 0.7794, 0.8622, 0.3713], ["Al", 0.1505, 0.5494, 0.672], ["Al", 0.8962, 0.7099, 0.8411], ["N", 0.3852, 0.1461, 0.4593], ["O", 0.6017, 0.7204, 0.7811]]}, "structure_after_r2scan": {"lattice_angstrom": [[11.881, 0.137, 0.303], [0.137, 10.857, -0.125], [0.303, -0.125, 11.709]], "sites_fractional": [["Al", 0.5544, 0.7995, 0.1011], ["Al", 0.3376, 0.6223, 0.0256], ["Al", 0.3613, 0.2334, 0.578], ["O", 0.1118, 0.8965, 0.1386], ["O", 0.4312, 0.1571, 0.1512], ["Al", 0.5282, 0.0294, 0.9109], ["Al", 0.6903, 0.8279, 0.7856], ["O", 0.4008, 0.3819, 0.5232], ["Al", 0.0017, 0.8039, 0.1031], ["Al", 0.5086, 0.3632, 0.4012], ["O", 0.9598, 0.4955, 0.9736], ["Al", 0.5644, 0.2217, 0.1009], ["O", 0.8265, 0.0588, 0.7129], ["O", 0.2782, 0.0234, 0.3038], ["Al", 0.8558, 0.4386, 0.2049], ["O", 0.6668, 0.8953, 0.1292], ["Al", 0.6208, 0.4957, 0.068], ["O", 0.5243, 0.4784, 0.7079], ["N", 0.4149, 0.6299, 0.8873], ["O", 0.9485, 0.9203, 0.5309], ["O", 0.0679, 0.659, 0.1417], ["N", 0.848, 0.5728, 0.7924], ["Al", 0.3675, 0.2118, 0.8011], ["Al", 0.4397, 0.7971, 0.5925], ["Al", 0.2274, 0.3859, 0.9776], ["N", 0.0124, 0.7527, 0.9475], ["O", 0.1621, 0.9661, 0.7483], ["Al", 0.6776, 0.0819, 0.6925], ["O", 0.3889, 0.8677, 0.4655], ["Al", 0.8654, 0.6871, 0.3615], ["N", 0.2477, 0.3265, 0.1191], ["O", 0.6896, 0.2384, 0.7304], ["Al", 0.1119, 0.6347, 0.2787], ["O", 0.8683, 0.8557, 0.1469], ["O", 0.2275, 0.8536, 0.9111], ["O", 0.3677, 0.5537, 0.1543], ["Al", 0.2985, 0.9527, 0.8099], ["O", 0.3756, 0.6513, 0.5603], ["N", 0.0391, 0.9895, 0.344], ["O", 0.7553, 0.6221, 0.4622], ["O", 0.1028, 0.4716, 0.3044], ["O", 0.9812, 0.3422, 0.1401], ["Al", 0.4067, 0.5053, 0.6204], ["Al", 0.0586, 0.8602, 0.4376], ["O", 0.5767, 0.4885, 0.3406], ["O", 0.617, 0.9721, 0.7884], ["Al", 0.3792, 0.3944, 0.1769], ["Al", 0.2774, 0.6113, 0.8273], ["Al", 0.8074, 0.4677, 0.9176], ["Al", 0.3578, 0.6995, 0.2286], ["Al", 0.699, 0.4765, 0.4185], ["Al", 0.8964, 0.3171, 0.4843], ["Al", 0.5137, 0.8398, 0.3797], ["O", 0.1871, 0.8456, 0.5053], ["O", 0.014, 0.7142, 0.3802], ["Al", 0.7556, 0.1786, 0.9904], ["O", 0.2866, 0.496, 0.716], ["Al", 0.2547, 0.698, 0.4749], ["O", 0.0605, 0.4446, 0.7109], ["O", 0.1675, 0.6884, 0.7537], ["Al", 0.0629, 0.6025, 0.9985], ["O", 0.0203, 0.1856, 0.7244], ["O", 0.1656, 0.569, 0.523], ["Al", 0.8873, 0.9169, 0.6639], ["Al", 0.0717, 0.4672, 0.4543], ["O", 0.4846, 0.7776, 0.2461], ["O", 0.2361, 0.056, 0.0889], ["N", 0.8509, 0.2911, 0.9036], ["Al", 0.4679, 0.7818, 0.849], ["Al", 0.5567, 0.5614, 0.8334], ["O", 0.8735, 0.5861, 0.2501], ["Al", 0.858, 0.2204, 0.7483], ["Al", 0.7184, 0.7764, 0.5109], ["N", 0.8085, 0.3591, 0.3484], ["O", 0.4685, 0.2369, 0.686], ["N", 0.375, 0.0729, 0.8895], ["O", 0.9099, 0.1529, 0.4666], ["O", 0.9678, 0.8257, 0.7497], ["Al", 0.0999, 0.8264, 0.8232], ["O", 0.7079, 0.2267, 0.1446], ["Al", 0.1437, 0.0313, 0.2287], ["O", 0.164, 0.0861, 0.5174], ["Al", 0.8868, 0.0022, 0.4021], ["Al", 0.1146, 0.3026, 0.7605], ["N", 0.6058, 0.1516, 0.9662], ["Al", 0.3702, 0.1572, 0.3019], ["Al", 0.911, 0.4838, 0.6721], ["O", 0.7653, 0.4617, 0.0853], ["O", 0.8629, 0.3346, 0.6382], ["Al", 0.1149, 0.3342, 0.2119], ["O", 0.941, 0.5057, 0.5226], ["O", 0.5882, 0.9672, 0.3406], ["Al", 0.975, 0.3347, 0.9858], ["Al", 0.28, 0.9865, 0.4534], ["O", 0.3248, 0.7714, 0.0959], ["Al", 0.5931, 0.3311, 0.6621], ["N", 0.2109, 0.5527, 0.9613], ["Al", 0.0606, 0.1481, 0.4196], ["O", 0.5743, 0.647, 0.0676], ["O", 0.3889, 0.324, 0.3104], ["O", 0.7623, 0.8265, 0.6492], ["O", 0.6344, 0.0629, 0.5571], ["Al", 0.7911, 0.9069, 0.0313], ["O", 0.6493, 0.4774, 0.9131], ["O", 0.1188, 0.193, 0.2785], ["Al", 0.7329, 0.9238, 0.264], ["O", 0.3488, 0.3081, 0.9217], ["O", 0.6268, 0.3797, 0.523], ["O", 0.1118, 0.3106, 0.9136], ["O", 0.8371, 0.0467, 0.9919], ["N", 0.245, 0.6862, 0.3257], ["Al", 0.7343, 0.2203, 0.2921], ["O", 0.5084, 0.8733, 0.9706], ["O", 0.571, 0.7806, 0.5091], ["N", 0.4002, 0.8534, 0.7321], ["Al", 0.5569, 0.0904, 0.4418], ["O", 0.0543, 0.31, 0.4702], ["O", 0.7907, 0.0687, 0.3002], ["Al", 0.1385, 0.0962, 0.6659], ["O", 0.5199, 0.3806, 0.1089], ["Al", 0.3265, 0.1705, 0.0366], ["O", 0.7774, 0.8134, 0.9024], ["N", 0.2468, 0.2184, 0.6992], ["Al", 0.2369, 0.8963, 0.0542], ["O", 0.5908, 0.2199, 0.3556], ["N", 0.7952, 0.8436, 0.3854], ["Al", 0.1557, 0.5549, 0.669], ["Al", 0.8983, 0.7187, 0.8483], ["N", 0.3981, 0.1206, 0.4599], ["O", 0.5957, 0.7106, 0.7879]]}, "run_times": ["r²SCAN and HSE06 on the channel's crystal in our DFT code (4 atoms): 11 s on 16 vCPUs (Intel Xeon).", "melt and quench of the insulator on the channel with PET-MAD, 10 runs (311 atoms): 803 to 2,347 s each on 16 vCPUs (AMD EPYC, Intel Xeon).", "r²SCAN relaxation of the stack in our DFT code, 10 runs (401 atoms): 290 to 857 s each on 16 vCPUs (AMD EPYC, Intel Xeon).", "melt, quench and vibrations of the glass with PET-MAD, on its energy's gradient, 6 runs (130 atoms): 3,386 to 4,934 s each on 4 vCPUs (Intel Xeon).", "r²SCAN relaxation of the glass in our DFT code, 6 runs (130 atoms): 61 to 313 s each on 16 vCPUs (AMD EPYC, Intel Xeon).", "levels of the glass in our DFT code, once with HSE06 and twice with dielectric-dependent PBE0, 6 runs (130 atoms): 132 to 241 s each on 16 vCPUs (AMD EPYC)."]}